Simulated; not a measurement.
{"formula": "Zr2Mo4Zn3C3", "space_group": "C2/c", "property": "electric field gradients and quadrupole couplings", "method": {"name": "r²SCAN", "program": "dft", "known_error": "In our tests on 74 crystals, 83 quadrupole couplings of various elements lay typically 10% from the measured ones, and within 25% four times in five, though small ones can be far off."}, "notes": ["The gradients are for atoms at rest. Vzz is the tensor's principal value of largest size. A coupling is the size of eQVzz/h, for the isotope's tabulated quadrupole moment Q (Stone, IAEA, INDC(NDS)-0833, 2021). A site's number counts its element's sites in the structure's order."], "caution": "Some of these results are doubtful; see the notes after them.", "values": {"sites": {"Zr": {"Vzz_1e21_V_per_m2": 4.37, "asymmetry": 0.54, "isotope": "91Zr", "quadrupole_coupling_size_MHz": 18.6, "highest_NQR_line_MHz": 5.32}, "Mo1": {"Vzz_1e21_V_per_m2": -2.31, "asymmetry": 0.85, "isotope": "95Mo", "quadrupole_coupling_size_MHz": 1.23, "highest_NQR_line_MHz": 0.334}, "Mo2": {"Vzz_1e21_V_per_m2": -2.41, "asymmetry": 0.68, "isotope": "95Mo", "quadrupole_coupling_size_MHz": 1.28, "highest_NQR_line_MHz": 0.358}, "Zn1": {"Vzz_1e21_V_per_m2": -5.82, "asymmetry": 0.4, "Vzz_axis": "at 89° to its shortest bond (to Zn)", "isotope": "67Zn", "quadrupole_coupling_size_MHz": 17.2, "highest_NQR_line_MHz": 5.0}, "Zn2": {"Vzz_1e21_V_per_m2": -6.18, "asymmetry": 0.34, "Vzz_axis": "at 89° to its shortest bond (to Zn)", "isotope": "67Zn", "quadrupole_coupling_size_MHz": 18.2, "highest_NQR_line_MHz": 5.35}, "C1": {"Vzz_1e21_V_per_m2": 0.95, "asymmetry": 0.3}, "C2": {"Vzz_1e21_V_per_m2": -0.74, "asymmetry": 0.52}}}, "structure": {"cell": {"a": 9.27, "b": 5.364, "c": 13.849, "beta": 103.44}, "sites": [["Zr", "8f", 0.0426, 0.0819, 0.8878], ["Mo", "8f", 0.1105, 0.4091, 0.0794], ["Mo", "8f", 0.2265, 0.4204, 0.4206], ["Zn", "4e", 0, 0.4275, 0.25], ["Zn", "8f", 0.2447, 0.1584, 0.2512], ["C", "4c", 0.25, 0.25, 0], ["C", "8f", 0.0831, 0.2486, 0.5]], "relaxed_in": "r²SCAN", "starting_structure": "a calculated one from the Open Quantum Materials Database"}, "ground_state": {"method": "r²SCAN", "program": "dft", "energy_above_hull_meV_per_atom": 24, "magnetic_order": "none"}, "notes_on_the_results": {"notes": ["At Zr, Mo1, Mo2, C1 and C2, a coarser mesh of k-points may change the gradient by up to a quarter, or by 0.04 × 10²¹ V/m² where it is small.", "Where the asymmetry is near 1, Vzz's sign and axis say little."]}, "run_times": {"this_property": ["r²SCAN single point with electric field gradients, 2 runs (24 atoms): 25 s (300 k-points) and 87 s (576 k-points) on 16 vCPUs."]}}